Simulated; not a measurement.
{"formula": "C6H6AgN3O4", "space_group": "P2_1/c", "property": "refractive index and optical absorption", "method": {"name": "r²SCAN+rVV10 by independent particles, moved to HSE06's gap, without excitons, local fields, phonons or spin–orbit coupling", "program": "dft", "known_error": "In our tests on 54 crystals with direct gaps over 1.2 eV, it missed the refractive index measured below the gap by 3% on average, while Abbe numbers were about a quarter too high, and absorption near the edge was often only half the measured."}, "notes": ["Local fields would lower the index and the absorption most for light polarised perpendicular to its layers. In our tests on four layered semiconductors, that index less the one within the layers was 0.2 to 0.6 too high, so a large birefringence may be half the real one, and a small one many times too small or of the wrong sign.", "Coordinates of k are in the reciprocal axes of the conventional cell.", "The remaining notes are on the crystal's structure and ground state.", "r²SCAN+rVV10 puts Cu's and Ag's filled d levels too high, so such a compound's gap is typically 0.6 to 1.1 eV too narrow, and can close."], "structure": {"cell": {"a": 7.853, "b": 7.974, "c": 12.518, "beta": 93.63}, "sites": [["Ag", "4e", 0.0444, 0.2291, 0.0348], ["C", "4e", 0.0774, 0.1684, 0.2927], ["C", "4e", 0.1782, 0.6595, 0.2723], ["C", "4e", 0.3252, 0.6499, 0.0994], ["C", "4e", 0.3699, 0.5366, 0.5922], ["C", "4e", 0.4141, 0.0211, 0.6165], ["C", "4e", 0.4478, 0.7053, 0.6181], ["O", "4e", 0.2452, 0.5182, 0.5283], ["O", "4e", 0.3104, 0.1434, 0.6275], ["O", "4e", 0.4297, 0.531, 0.883], ["O", "4e", 0.4498, 0.0854, 0.1427], ["N", "4e", 0.016, 0.6677, 0.1231], ["N", "4e", 0.018, 0.6636, 0.301], ["N", "4e", 0.1796, 0.6629, 0.166], ["H", "4e", 0.2151, 0.1689, 0.3002], ["H", "4e", 0.2918, 0.6523, 0.3253], ["H", "4e", 0.2711, 0.6507, 0.0167], ["H", "4e", 0.3883, 0.2081, 0.1308], ["H", "4e", 0.446, 0.2237, 0.9333], ["H", "4e", 0.5025, 0.7038, 0.7003]], "relaxed_in": "r²SCAN+rVV10", "starting_structure": "a measured one from the Crystallography Open Database"}, "values": {"refractive_index_at_long_wavelengths": 1.7, "electronic_permittivity": 2.89, "refractive_index_at_589_nm": 1.72, "refractive_index_at_589_nm_by_polarisation": {"along b": 1.63, "at 14° from c": 1.73, "at 18° from a": 1.81}, "birefringence_at_long_wavelengths": 0.165, "birefringence_at_589_nm": 0.176, "abbe_number": 44, "onset_of_direct_absorption_at_1_per_μm_eV": 5.01, "onset_above_band_gap_eV": 0.13, "onset_of_direct_absorption_at_10_per_μm_eV": 5.92, "direct_absorption_at_589_nm_per_μm": 0, "efficiency_of_an_ideal_solar_cell_0.5_μm_thick_by_direct_absorption_percent": 0.0}, "ground_state": {"method": "r²SCAN+rVV10", "program": "dft", "energy_above_hull_meV_per_atom": 221, "magnetic_order": "none"}, "notes_on_the_results": {"notes": ["Every transition is moved up by 1.32 eV, which makes the least direct gap 4.89 eV, as in HSE06. That is also its band gap, to within 0.02 eV.", "The transition across r²SCAN+rVV10's least direct gap, at the zone-boundary point k = (0.5, 0, 0), is weak: its Kane energy 2|p|²/m is 0.06 eV, as a mean over polarisations. The first transition at that point whose mean Kane energy is 1 eV or more lies 1.53 eV higher.", "Some polarisation reaches 1 per μm at 4.92 eV, and at 5.39 eV all of them do, a spread of 0.47 eV. The first polarisation lies along b and the last at 38° from a, 90° apart.", "Up to 12 eV, the mean ε₂, smoothed by 0.1 eV, has peaks of 1.9 at 6.5 eV, 2.4 at 7.7 eV, 3.5 at 8.4 eV and 2.1 at 10.2 eV.", "The onsets share the error of HSE06's gap. In our tests on crystals other than halides to which it gave 4 to 6 eV, HSE06 missed 14 measured band gaps by 0.4 eV on average, nearly always too narrow, and 28 edges of absorption by as much, either way."]}, "run_times": {"this_property": ["HSE06 single point with band energies (80 atoms, 8 k-points, bands at 5 k-points): 58 s on 32 vCPUs (Intel Xeon).", "r²SCAN+rVV10 single point with independent-particle optics (80 atoms, 24 k-points, 12-point k-mesh for the optics, 367 bands, k·p interpolation between the k-points): 36 s on 16 vCPUs (AMD EPYC).", "r²SCAN+rVV10 single point with independent-particle optics (80 atoms, 24 k-points, 1 k-point for the optics, 120 empty bands): 70 s on 16 vCPUs (Intel Xeon).", "Together these used 59 vCPU-minutes."]}}